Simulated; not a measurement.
{"formula": "MgInAlSe4", "space_group": "I-4", "property": "vacancy", "of": {"defect": "Se vacancy", "charge": 0}, "method": {"name": "r²SCAN+rVV10 supercell, relaxed in a fixed cell", "program": "dft", "known_error": "In 25 pure metals the vacancy's energy was 0.3 eV from the measured one on average and up to 1.1 eV off, and five vacancies other than O's in compounds with a gap were 0.2 to 1.1 eV too low; no alloy or metallic compound was checked, and of magnetic compounds only two oxides, whose O vacancies were 0.3 and 0.9 eV too high."}, "notes": ["It is in a supercell of 63 atoms that repeats every 10.9 Å.", "In the compound the chemical potential of Se is at most its element's, and wherever it is lower, the vacancy costs less by as much.", "Only the neutral defect was calculated, though in a crystal with a gap a charged one may cost less.", "The remaining notes are on the crystal's structure and ground state.", "The gap in r²SCAN+rVV10 is typically 20 to 30% too narrow, by our tests."], "values": {"formation_energy_with_its_atom_put_in_its_element_eV": 2.92, "the_same_with_no_atom_moved_eV": 3.83, "element_as": "trigonal Se (space group P3_121)", "change_of_net_moment_muB": 0.0}, "structure": {"cell": {"a": 5.88, "c": 10.892}, "sites": [["Mg", "2a", 0, 0, 0], ["In", "2b", 0, 0, 0.5], ["Al", "2c", 0, 0.5, 0.25], ["Se", "8g", 0.2483, 0.2485, 0.1409]], "relaxed_in": "r²SCAN+rVV10", "starting_structure": "a calculated one from the Alexandria database"}, "ground_state": {"method": "r²SCAN+rVV10", "program": "dft", "energy_above_hull_meV_per_atom": 4, "magnetic_order": "none"}, "notes_on_the_results": {"notes": ["Relaxing moves the nearest atoms: 1 Al by 0.19 Å inwards; 1 Mg by 0.37 Å outwards; 1 In by 0.68 Å inwards. The only distance that shortens by 0.4 Å or more, to under 3.6 Å, is Al–In, from 4.01 to 2.90 Å.", "The crystal's gap in r²SCAN+rVV10 is 2.41 eV, and the vacancy leaves no level deep in it, and no free electrons or holes. Its filled levels lie up to about 0.2 eV above the valence band, so any electrons that it frees lie there or lower.", "A learned potential (PET-OMat) gave DFT its first guess, and found no other low minimum by pushing the atoms around this vacancy. From the undistorted crystal, DFT reached the same energy."]}, "run_times": {"this_property": ["The learned potential PET-OMat, relaxations of a supercell with a vacancy (62 atoms, 1 defect position): 49 s on 16 vCPUs (AMD EPYC).", "r²SCAN+rVV10 relaxation in a fixed cell, 3 runs (4 k-points): from 35 s (62 atoms, 6 steps) to 52 s (62 atoms, 10 steps) on 16 vCPUs (AMD EPYC), summing to 2.1 min.", "r²SCAN+rVV10 single point, 6 runs (62 atoms): from 21 s (4 k-points) to 64 s (3×3×3 k-mesh) on 16 vCPUs (AMD EPYC), summing to 3.7 min.", "r²SCAN+rVV10 single point, 2 runs (7 atoms): 5 s (36 k-points) and 10 s (243 k-points) on 4 vCPUs (AMD EPYC).", "Together these used 1.8 vCPU-hours.", "Its runs, timed or not, include those on the perfect crystal, but not any shared ones behind its element's energy."]}}